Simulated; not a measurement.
{"material": "amorphous SiO₂/largely crystalline HfO₂ with an oxide layer of 50% Sc and 50% V", "family": "dipole layers between amorphous silica and largely crystalline hafnia", "design": {"dopant": "Sc", "codopant": "V", "share": 50}, "added_cations_1e14_per_cm2": {"Sc": 3.63, "V": 3.63}, "method": "Learned potentials made this structure. NEP89 quenched the two films, and PET-MAD relaxed them, and then, with every mass set to 25 u, melted the middle of the stack at 5000 K, held it at 3200 K for 4.5 ps, cooled it to 1400 K in 9 ps and then to 100 K, and relaxed it. r²SCAN at 500 eV (PAW, Γ point, dipole correction) then relaxed it for up to 12 steps, towards 0.12 eV/Å. Atoms tagged 0 stayed where the potentials put them, and those tagged 2 moved as one body. The undoped stacks' and crystalline oxides' values were calculated beforehand in the DFT code, with the same PAW files. A threshold shift is the vacuum step of a blank, which is the same stack with a layer of HfO₂, less this stack's.", "check_against_measurements": "This method missed its check: for six elements, differences between mean shifts were 0.32 V off, where 0.25 was allowed and predicting no change gives 0.44. That supports a large change's direction, and not its size. The other quantities are unchecked. Measured with Sc alone, in other stacks: −0.05 V for a whole film of its oxide, with fixed charge taken out (Adachi et al., ECS Transactions 11(4), 157, 2007). No measured shift was compared for V.", "limits": "There is no silicon channel, gate metal or fixed charge, and the layer was put at the interface by hand. The potentials have no explicit long-range electrostatics. PET-MAD's energies favour large dipoles more than r²SCAN's do, so it probably exaggerates differences between layers. The slab's free faces can set its gap. The melt's height is fixed by an assumed volume for each oxide, which the added thickness mostly repeats.", "note": "This is one small glass. Its step scatters from glass to glass by 0.6 to 1.2 V, depending on the layer, so only the mean of many is a prediction. A state's shares are as the DFT code divides it among the atoms, and another division would give other shares.", "zero_of_the_shifts": "The blank only adds HfO₂ to HfO₂, which should shift nothing, yet its vacuum step lies 0.26 ± 0.05 V from that of the stack with no layer, for an unknown cause. So the zero of these shifts is unsure by about that much, and those from the blank were mostly more negative than the measured ones. This layer's mean shift is negative from the blank and positive from the stack with no layer, so the calculation doesn't show which way it moves a threshold.", "threshold_shift_of_all_cells_V": {"mean": -0.174, "standard_error": 0.071, "cells": 126, "mean_from_the_stack_with_no_layer": 0.092}, "r2SCAN": {"vacuum_step_hafnia_less_silica_eV": -2.036, "slab_gap_eV": 2.423, "highest_filled_state_shares": {"O": 0.96, "Si": 0.02, "Hf": 0.01, "V": 0.0, "Sc": 0.01}, "lowest_empty_state_shares": {"O": 0.29, "Si": 0.0, "Hf": 0.02, "V": 0.67, "Sc": 0.01}, "threshold_shift_V": 1.029, "largest_force_left_eV_per_angstrom": 0.119, "dopants": {"Sc": {"effective_coordination_number": 5.11, "oxygen_bond_angstrom": 2.079, "share_of_its_oxygens_on_Si": 0.26, "share_of_its_oxygens_on_Hf": 0.53}, "V": {"effective_coordination_number": 3.67, "oxygen_bond_angstrom": 1.712, "share_of_its_oxygens_on_Si": 0.33, "share_of_its_oxygens_on_Hf": 0.33}}, "Si_O_Si_bridges": 42, "oxygens_on_one_Si": 12, "O_O_bonds": 0}, "structure_from_the_learned_potentials": {"cell_angstrom": [10.5, 10.5, 29.0], "elements": "O Si O Si O O O O O O Si O Si O O O O Si O Si O O O Si O O Si O O O O Si Si Si O O Si O Si O O O O O O O Si Si Si O Si O Si Si O Si O O O O Si O Si Si O O O O O O Si O O Hf O O Hf Hf Hf Hf O Hf O O Hf O Hf Hf Hf Hf O Hf O O O Hf O O Hf Hf O O O O O O O O O O O Hf Hf O O O O O Hf O Hf Hf O Hf Hf O O O Hf O O O O O O O Hf O O O O O O O O O O O O O V O O O Sc V O O O O O Sc O V O Sc Sc V", "tags": "011100111010010010100100011001100000111000110001110100000111101111111011211212222112122221111221122112222122121211212221211211122221121111121211111111111111111111111111", "positions_angstrom": [[3.092, 1.121, 7.405], [9.211, 6.382, 11.597], [5.497, 5.782, 9.354], [7.107, 10.302, 10.533], [2.183, 6.984, 5.613], [3.866, 6.94, 7.654], [1.658, 2.383, 9.138], [10.268, 6.858, 10.422], [5.584, 10.333, 11.106], [9.058, 6.115, 8.323], [1.906, 10.031, 11.156], [5.565, 9.463, 7.246], [1.804, 0.98, 8.37], [0.566, 4.676, 9.121], [3.583, 2.873, 5.591], [0.832, 9.074, 6.252], [1.286, 3.532, 11.378], [8.568, 6.41, 6.812], [1.885, 10.387, 9.559], [7.041, 9.083, 7.808], [3.903, 4.361, 7.888], [9.842, 5.019, 12.235], [1.005, 6.893, 7.925], [4.42, 4.039, 6.373], [9.868, 6.897, 5.923], [5.669, 4.972, 11.803], [8.482, 2.69, 14.232], [9.535, 0.22, 5.244], [8.294, 2.97, 7.873], [0.585, 0.046, 11.989], [3.195, 0.179, 11.914], [8.001, 0.454, 5.777], [0.483, 0.132, 5.979], [3.167, 1.306, 5.799], [6.786, 10.088, 5.039], [8.024, 4.979, 6.19], [2.64, 6.985, 11.362], [7.786, 6.135, 10.83], [0.623, 3.293, 9.938], [7.524, 7.674, 7.054], [7.779, 2.079, 5.598], [0.487, 0.898, 7.425], [7.125, 9.095, 9.412], [5.265, 3.61, 14.134], [7.997, 10.326, 7.306], [5.934, 3.531, 6.58], [3.774, 6.914, 6.01], [8.138, 2.624, 9.449], [4.721, 0.638, 12.21], [1.937, 8.414, 11.115], [7.532, 3.424, 6.522], [3.954, 7.421, 12.219], [3.947, 5.738, 8.761], [5.308, 9.598, 5.649], [4.627, 8.132, 5.298], [0.841, 7.464, 6.401], [4.285, 0.281, 5.232], [7.47, 1.198, 9.779], [9.762, 1.819, 13.67], [8.973, 7.414, 12.768], [0.182, 0.457, 13.53], [4.343, 5.45, 5.546], [0.017, 6.167, 8.985], [6.553, 5.209, 10.419], [9.625, 2.679, 10.075], [1.756, 6.023, 12.281], [4.972, 2.243, 11.812], [2.987, 6.13, 10.0], [8.909, 4.009, 15.103], [1.712, 0.873, 5.167], [0.918, 4.647, 12.502], [8.055, 10.026, 11.781], [3.716, 3.075, 21.955], [9.162, 6.684, 19.819], [2.82, 3.074, 18.216], [8.916, 8.321, 23.909], [3.74, 6.757, 19.783], [10.213, 3.07, 23.537], [2.302, 8.323, 22.436], [4.965, 3.071, 23.539], [6.437, 10.071, 22.147], [5.437, 1.964, 15.415], [2.504, 10.44, 18.057], [8.965, 6.57, 21.951], [1.674, 4.842, 18.353], [8.916, 1.323, 23.909], [10.213, 6.57, 23.537], [10.214, 10.07, 23.538], [7.55, 1.321, 22.434], [9.515, 5.143, 16.636], [7.656, 8.166, 20.26], [1.302, 1.592, 18.472], [1.229, 8.897, 16.023], [8.965, 10.07, 21.952], [3.667, 8.324, 23.913], [3.886, 2.924, 19.904], [2.468, 8.292, 20.368], [3.667, 4.827, 23.913], [2.301, 4.824, 22.438], [6.505, 7.95, 18.538], [3.42, 1.909, 15.658], [0.857, 4.821, 23.959], [3.667, 1.324, 23.912], [8.916, 4.822, 23.91], [1.188, 6.573, 22.148], [2.858, 4.818, 20.251], [8.967, 3.071, 21.951], [6.11, 8.32, 23.957], [0.825, 1.502, 16.632], [6.438, 3.07, 22.148], [6.067, 8.225, 13.911], [4.964, 10.07, 23.538], [8.995, 9.898, 19.574], [7.227, 9.957, 18.47], [6.109, 1.32, 23.96], [9.682, 7.086, 15.915], [1.187, 3.071, 22.15], [1.188, 10.073, 22.149], [7.551, 4.821, 22.434], [7.725, 1.457, 20.106], [2.3, 1.322, 22.438], [6.377, 1.34, 18.49], [2.792, 6.427, 18.143], [7.55, 8.321, 22.434], [3.392, 9.984, 19.772], [0.841, 4.371, 16.575], [4.789, 0.99, 19.509], [3.716, 10.072, 21.954], [4.964, 6.57, 23.537], [6.437, 6.57, 22.147], [3.716, 6.574, 21.953], [5.415, 0.234, 16.59], [9.858, 9.726, 14.301], [0.858, 8.321, 23.961], [6.059, 2.829, 17.15], [10.102, 1.053, 19.412], [9.15, 3.014, 19.799], [5.539, 6.165, 19.071], [8.059, 4.794, 20.286], [0.858, 1.32, 23.961], [9.561, 9.417, 17.46], [6.109, 4.82, 23.959], [10.166, 8.368, 19.879], [2.459, 1.341, 20.341], [4.201, 6.31, 14.706], [10.417, 5.813, 18.544], [5.234, 0.568, 13.751], [8.571, 3.716, 17.976], [0.54, 3.383, 19.402], [3.863, 9.021, 14.957], [5.886, 9.295, 15.563], [1.56, 0.766, 14.298], [7.438, 1.785, 15.02], [5.791, 8.024, 16.657], [6.75, 4.624, 18.493], [4.388, 7.661, 13.914], [1.293, 4.047, 13.905], [7.939, 6.466, 18.096], [5.754, 3.329, 19.57], [7.591, 3.157, 12.868], [7.102, 3.737, 10.035], [8.062, 8.958, 13.38], [7.51, 9.522, 15.392], [10.096, 8.778, 15.998], [4.794, 8.592, 19.381], [2.601, 10.49, 15.896], [1.626, 2.744, 15.265], [5.903, 3.471, 12.619]]}, "structure_after_r2SCAN": {"cell_angstrom": [10.5, 10.5, 29.0], "elements": "O Si O Si O O O O O O Si O Si O O O O Si O Si O O O Si O O Si O O O O Si Si Si O O Si O Si O O O O O O O Si Si Si O Si O Si Si O Si O O O O Si O Si Si O O O O O O Si O O Hf O O Hf Hf Hf Hf O Hf O O Hf O Hf Hf Hf Hf O Hf O O O Hf O O Hf Hf O O O O O O O O O O O Hf Hf O O O O O Hf O Hf Hf O Hf Hf O O O Hf O O O O O O O Hf O O O O O O O O O O O O O V O O O Sc V O O O O O Sc O V O Sc Sc V", "tags": "011100111010010010100100011001100000111000110001110100000111101111111011211212222112122221111221122112222122121211212221211211122221121111121211111111111111111111111111", "positions_angstrom": [[3.092, 1.121, 7.405], [9.248, 6.291, 11.598], [5.469, 5.76, 9.439], [7.12, 10.272, 10.498], [2.183, 6.984, 5.613], [3.866, 6.94, 7.654], [1.679, 2.334, 9.198], [10.324, 6.729, 10.433], [5.56, 10.271, 10.96], [9.058, 6.115, 8.323], [1.889, 9.927, 11.053], [5.565, 9.463, 7.246], [1.804, 0.98, 8.37], [0.564, 4.611, 9.013], [3.583, 2.873, 5.591], [0.832, 9.074, 6.252], [1.308, 3.566, 11.338], [8.568, 6.41, 6.812], [1.851, 10.297, 9.471], [7.041, 9.083, 7.808], [3.903, 4.361, 7.888], [9.872, 4.965, 12.317], [1.005, 6.893, 7.925], [4.42, 4.039, 6.373], [9.868, 6.897, 5.923], [5.773, 4.873, 11.91], [8.514, 2.346, 14.168], [9.535, 0.22, 5.244], [8.294, 2.97, 7.873], [0.546, -0.134, 11.891], [3.162, 0.141, 11.77], [8.001, 0.454, 5.777], [0.483, 0.132, 5.979], [3.167, 1.306, 5.799], [6.786, 10.088, 5.039], [8.024, 4.979, 6.19], [2.631, 6.889, 11.339], [7.823, 6.045, 10.832], [0.625, 3.285, 9.918], [7.524, 7.674, 7.054], [7.779, 2.079, 5.598], [0.487, 0.898, 7.425], [7.183, 9.051, 9.403], [5.466, 3.33, 14.18], [7.997, 10.326, 7.306], [5.934, 3.531, 6.58], [3.774, 6.914, 6.01], [8.141, 2.603, 9.443], [4.698, 0.529, 12.087], [1.955, 8.317, 11.06], [7.532, 3.424, 6.522], [4.005, 7.335, 12.106], [3.947, 5.738, 8.761], [5.308, 9.598, 5.649], [4.627, 8.132, 5.298], [0.841, 7.464, 6.401], [4.285, 0.281, 5.232], [7.5, 1.164, 9.757], [9.904, 1.572, 13.717], [9.011, 7.376, 12.72], [0.225, 0.152, 13.466], [4.343, 5.45, 5.546], [0.029, 6.115, 8.953], [6.552, 5.151, 10.463], [9.622, 2.687, 10.084], [1.804, 5.97, 12.361], [5.005, 2.153, 11.795], [2.931, 6.034, 9.979], [8.871, 3.636, 15.103], [1.712, 0.873, 5.167], [0.954, 4.582, 12.547], [8.01, 10.023, 11.797], [3.838, 2.378, 21.882], [9.243, 6.023, 19.767], [2.923, 2.405, 18.171], [9.038, 7.625, 23.837], [3.848, 6.072, 19.705], [10.335, 2.374, 23.465], [2.424, 7.626, 22.364], [5.087, 2.374, 23.466], [6.559, 9.374, 22.075], [5.472, 1.546, 15.303], [2.613, 9.82, 17.962], [9.088, 5.873, 21.879], [1.769, 4.164, 18.286], [9.038, 0.627, 23.837], [10.335, 5.873, 23.465], [10.336, 9.373, 23.466], [7.672, 0.624, 22.361], [9.581, 4.693, 16.631], [7.731, 7.489, 20.182], [1.395, 0.938, 18.416], [1.306, 8.474, 15.821], [9.087, 9.373, 21.88], [3.789, 7.627, 23.84], [3.993, 2.236, 19.838], [2.578, 7.608, 20.29], [3.789, 4.131, 23.841], [2.423, 4.127, 22.365], [6.594, 7.284, 18.471], [3.471, 1.576, 15.525], [0.98, 4.124, 23.887], [3.789, 0.627, 23.839], [9.039, 4.126, 23.838], [1.31, 5.876, 22.076], [2.964, 4.138, 20.192], [9.089, 2.374, 21.878], [6.232, 7.623, 23.885], [1.023, 0.959, 16.541], [6.56, 2.374, 22.076], [6.17, 7.909, 13.86], [5.086, 9.373, 23.466], [9.068, 9.266, 19.461], [7.295, 9.297, 18.378], [6.231, 0.624, 23.888], [9.814, 6.628, 15.875], [1.31, 2.374, 22.078], [1.31, 9.376, 22.077], [7.673, 4.124, 22.361], [7.826, 0.764, 20.018], [2.422, 0.626, 22.365], [6.46, 0.715, 18.379], [2.903, 5.737, 18.072], [7.672, 7.625, 22.362], [3.485, 9.306, 19.673], [0.878, 3.796, 16.527], [4.89, 0.311, 19.407], [3.838, 9.376, 21.881], [5.086, 5.874, 23.465], [6.559, 5.874, 22.074], [3.839, 5.877, 21.881], [5.49, -0.21, 16.509], [9.891, 9.456, 14.256], [0.981, 7.625, 23.889], [6.156, 2.295, 17.084], [10.207, 0.397, 19.361], [9.239, 2.346, 19.721], [5.65, 5.499, 18.978], [8.15, 4.124, 20.229], [0.981, 0.624, 23.889], [9.711, 8.953, 17.37], [6.231, 4.123, 23.887], [10.218, 7.72, 19.765], [2.563, 0.659, 20.27], [4.275, 5.972, 14.478], [10.54, 5.176, 18.541], [5.188, 0.32, 13.608], [8.674, 3.068, 17.931], [0.635, 2.718, 19.344], [3.997, 8.66, 14.945], [5.978, 8.795, 15.583], [1.649, 0.387, 14.165], [7.485, 1.334, 14.841], [5.889, 7.462, 16.589], [6.834, 3.935, 18.383], [4.472, 7.379, 13.796], [1.336, 3.845, 13.891], [8.065, 5.801, 17.985], [5.866, 2.632, 19.503], [7.693, 2.882, 12.79], [7.069, 3.677, 10.044], [8.037, 8.869, 13.337], [7.602, 9.081, 15.428], [10.18, 8.336, 15.872], [4.884, 7.917, 19.287], [2.644, 10.13, 15.806], [1.625, 2.348, 15.105], [6.008, 3.306, 12.618]]}, "run_times": ["melt and quench of 2 cells with the learned potential PET-MAD, 64 runs (168 atoms): 1,994 to 5,073 s each on 4 vCPUs (AMD EPYC, Intel Xeon).", "r²SCAN relaxation, 128 runs (168 atoms): 128 to 999 s each on 16 vCPUs (AMD EPYC, Intel Xeon).", "HSE06 single point, 4 runs (168 atoms): 721 to 1,553 s each on 16 vCPUs (AMD EPYC, Intel Xeon)."]}